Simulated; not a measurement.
{"formula": "NaV3Cl8", "space_group": "R-3m", "property": "plasma frequency and Fermi velocity", "method": {"name": "r²SCAN+U+rVV10 (U = 1 eV on V)", "program": "The DFT code and BoltzTraP2 26.3.1", "known_error": "In our tests on 28 metals, its plasma frequencies missed the measured ones by 13% in the median and were mostly too high, most of all in the magnets Fe and FeSn, at 1.7 and 2.6 times the measured."}, "notes": ["BoltzTraP2 interpolated the bands from 1550 irreducible k-points. The sums over the Fermi surface are at 300 K, without spin–orbit coupling. The plasma frequency is Drude's, unscreened. All electrons are taken to have one mean free path λ, which isn't calculated. Correlations that make electrons heavier are left out.", "These figures depend on the U, and this method can leave a real Mott insulator metallic.", "These are the figures of the magnetic order that is given, and can change much with that order.", "The remaining notes are on the crystal's structure and ground state.", "r²SCAN+U+rVV10 can choose the wrong magnetic order, or give one to a crystal that really has none."], "caution": "The crystal's structure or ground state is in some doubt; see the notes after the results.", "values": {"plasma_frequency_eV": 0.39, "rms_fermi_velocity_1e5_m_per_s": 0.87, "resistivity_times_mean_free_path_1e-16_ohm_m2": 303, "lowest_plasma_frequency_eV": 0.3, "highest_plasma_frequency_eV": 0.43, "resistivity_times_mean_free_path_along_best_axis_1e-16_ohm_m2": 264, "resistivity_times_mean_free_path_along_worst_axis_1e-16_ohm_m2": 430, "spin_polarisation_of_current_percent": 100}, "structure": {"cell": {"a": 7.345, "c": 17.17}, "sites": [["Na", "3a", 0, 0, 0], ["V", "9e", 0.5, 0, 0], ["Cl", "6c", 0, 0, 0.2533], ["Cl", "18h", 0.1541, 0.8459, 0.5888]], "relaxed_in": "r²SCAN+U+rVV10 (U = 1 eV on V)", "starting_structure": "a calculated one from the Alexandria database"}, "ground_state": {"method": "r²SCAN+U+rVV10", "program": "dft", "energy_above_hull_meV_per_atom": 17, "magnetic_order": "ferromagnetic", "kind_of_order_is_decided_in_this_method": false}, "notes_on_the_results": {"notes": ["The plasma frequency is 0.43 eV in the ab plane and 0.30 along c, with a root mean square of 0.39.", "The resistivity times λ is 264 × 10⁻¹⁶ Ω m² in the ab plane and 430 along c, with a harmonic mean of 303.", "The mean plasma frequency is 0.39 eV for the majority spin and 0.00 eV for the minority spin, which add in squares. In these sums the two spins have 0.17 and 0.00 states per eV and atom. With one relaxation time, the current's spin polarisation is 100%, in favour of the majority spin.", "The remaining notes are on the crystal's structure and ground state.", "The crystal's relaxation began in space group C2/m with 12 atoms in the primitive cell, and ended within 0.03 Å of the higher symmetry of space group R-3m.", "The magnetic order is undecided, since the lowest states are too close to rank with confidence.", "The ground state's Fermi level lies about 0.2 eV below a gap of about 2.3 eV, with 1 hole between them for every 12 atoms.", "The crystal comes out as a metal with its U, which suits insulators: a U favours moments, and an order of charges or orbitals that would open a gap can be missed."]}, "run_times": {"this_property": ["r²SCAN+U+rVV10 single point with band energies, 9 runs (12 atoms, 384 k-points, spin-polarised): from 33 s (bands at 88 k-points) to 2.2 min (bands at 517 k-points) on 16 vCPUs (Intel Xeon), summing to 10 min.", "BoltzTraP2, band interpolation and Boltzmann transport, 4 runs (12 atoms, 3 bands): from 3 s (205 irreducible k-points) to 10 s (1,550 irreducible k-points) on 4 vCPUs (Intel Xeon), summing to 20 s.", "Together these used 2.8 vCPU-hours."]}}